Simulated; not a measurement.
{"formula": "ZnGaAlTe4", "space_group": "I-4", "property": "lattice thermal conductivity", "of": {"temperature_K": 300}, "method": {"name": "the phonons' Boltzmann equation with three-phonon, four-phonon and isotope scattering, and wave-like tunnelling between branches, on forces from r²SCAN+rVV10", "program": "The DFT code, phono3py 4.13 and FourPhonon 1.3, with our own scripts for the force constants", "known_error": "In our test of r²SCAN near 300 K on 44 crystals that are bonded in three dimensions, it lay typically 13% above single crystals' measured values and 50% above polycrystals', and one in ten was off by a factor of 2."}, "notes": ["Ga and Al are ordered here on sites with like surroundings, over which a real sample may mix them at random. The conductivity is the ordered model's. Scattering by disorder is left out, so the disordered alloy's may be several times lower, above all where it mixes unlike masses.", "The conductivity is a mean over directions, for the perfect lattice as it is at 0 K, whether or not that survives to this temperature.", "The force constants were fitted to the forces in 206 randomly displaced supercells, with Born charges found by perturbation theory with r²SCAN.", "The strongest bonds set the cubic forces' share, which says little of a loosely held atom.", "The carriers' medians are weighted by the heat that each mode carries, and that of the free path needn't be the product of the other two. These medians follow whichever modes still carry the heat, so more scattering can raise them.", "Branches are counted from the lowest at each wavevector.", "The phonons' mesh has 1,694 wavevectors, and a listed mode's share of the heat is that of all its equivalent wavevectors together. The modes nearest Γ also stand for the longer waves that the mesh misses, so their shares, and those of the lowest frequencies, depend on the mesh.", "Tunnelling between branches is in the conductivity, and is left out of the shares of the heat and of the medians.", "The grains' walls are taken to scatter every phonon. The values by axis within one grain include tunnelling.", "Wavevectors q are in the reciprocal axes of the conventional cell.", "The values leave out spin–orbit coupling.", "The remaining notes are on the crystal's structure and ground state.", "The gap in r²SCAN+rVV10 is typically 20 to 30% too narrow, by our tests.", "With spin–orbit coupling a gap in r²SCAN+rVV10 is usually too narrow, so it needn't be nearer the real one than the gap without."], "caution": "Some of these results are doubtful; see the notes after them.", "values": {"conductivity_W_per_m_K": 6.2, "conductivity_by_axis_W_per_m_K": {"a": 6.0, "b": 6.0, "c": 6.5}, "isotopically_pure_conductivity_W_per_m_K": 6.4, "conductivity_in_100_nm_grains_W_per_m_K": 3.2, "conductivity_by_axis_within_one_100_nm_grain_W_per_m_K": {"a": 3.2, "b": 3.2, "c": 3.3}, "frequency_below_which_heat_is_carried_in_100_nm_grains_cm-1": {"50%": 43, "90%": 77}, "percent_of_heat_by_the_lowest_three_branches_in_100_nm_grains": 71, "lattice_thermal_diffusivity_mm2_per_s": 4.8, "isochoric_heat_capacity_MJ_per_m3_K": 1.3, "heat_carriers": {"median_free_path_nm": 100, "median_speed_km_per_s": 1.9, "median_lifetime_ps": 48, "percent_of_heat_capacity_that_carries_half_the_heat": 1.5}, "frequency_below_which_heat_is_carried_cm-1": {"50%": 34, "90%": 69}, "percent_of_heat_by_frequency_cm-1": {"0 to 20": 19, "20 to 30": 19, "30 to 40": 24, "40 to 50": 17, "50 to 60": 6, "60 to 70": 6, "70 to 80": 5, "over 80": 4}, "percent_of_heat_by_branch": {"1": 33, "2": 29, "3": 22, "4": 2, "5": 3, "6": 3, "7 to 21": 9}, "modes_that_carry_the_most_heat": [{"branch": 3, "at": "q = (1/11, 0, 1/7)", "equivalent_wavevectors": 8, "frequency_cm-1": 24, "speed_km_per_s": 3.5, "lifetime_ps": 91, "percent_of_heat": 2.8}, {"branch": 3, "at": "q = (1/11, 0, 0)", "equivalent_wavevectors": 4, "frequency_cm-1": 17, "speed_km_per_s": 3.2, "lifetime_ps": 170, "percent_of_heat": 2.7}, {"branch": 1, "at": "q = (1/11, 0, 1/7)", "equivalent_wavevectors": 8, "frequency_cm-1": 10, "speed_km_per_s": 1.7, "lifetime_ps": 290, "percent_of_heat": 2.1}, {"branch": 2, "at": "q = (1/11, 0, 0)", "equivalent_wavevectors": 4, "frequency_cm-1": 12, "speed_km_per_s": 2.3, "lifetime_ps": 200, "percent_of_heat": 1.7}, {"branch": 3, "at": "q = (0, 0, 1/7)", "equivalent_wavevectors": 2, "frequency_cm-1": 13, "speed_km_per_s": 3.2, "lifetime_ps": 280, "percent_of_heat": 1.6}, {"branch": 1, "at": "q = (1/11, 0, 0)", "equivalent_wavevectors": 4, "frequency_cm-1": 12, "speed_km_per_s": 2.4, "lifetime_ps": 190, "percent_of_heat": 1.6}, {"branch": 3, "at": "q = (1/11, 1/11, 1/7)", "equivalent_wavevectors": 8, "frequency_cm-1": 32, "speed_km_per_s": 3.6, "lifetime_ps": 53, "percent_of_heat": 1.5}, {"branch": 2, "at": "q = (1/11, 0, 1/7)", "equivalent_wavevectors": 8, "frequency_cm-1": 16, "speed_km_per_s": 2.4, "lifetime_ps": 99, "percent_of_heat": 1.4}], "heat_capacity_weighted_anharmonic_linewidth_percent_of_frequency": 0.82, "cubic_forces_at_classical_thermal_displacements_percent_of_harmonic": 18, "four_phonon_percent_of_heat_carrying_phonons_scattering": 8, "tunnelling_percent_of_conductivity": 1}, "structure": {"cell": {"a": 5.988, "c": 11.8}, "sites": [["Zn", "2a", 0, 0, 0], ["Ga", "2b", 0, 0, 0.5], ["Al", "2c", 0, 0.5, 0.25], ["Te", "8g", 0.2336, 0.2634, 0.6335]], "relaxed_in": "r²SCAN+rVV10", "starting_structure": "a calculated one, made by putting other elements into a structure from the Materials Project or the Crystallography Open Database and relaxing it with the learned potential PET-OMat"}, "ground_state": {"method": "r²SCAN+rVV10", "program": "dft", "energy_above_hull_meV_per_atom": 1, "magnetic_order": "none"}, "notes_on_the_results": {"notes": ["The conductivity would be 9% higher without four-phonon scattering, and 1% lower in the relaxation-time approximation.", "Our own correction for the longest sound waves, which phono3py's mesh samples poorly, gives 9% of the conductivity.", "By the fitted force constants, the lowest optical mode at Γ is 63 cm⁻¹, moving the atoms mostly perpendicular to c, with 77% of its kinetic energy on Te and 14% on Zn; and the lowest mode of the waves that double the cell, at q = (1/2, 1/2, 0), is 37 cm⁻¹, with 74% of its kinetic energy on Te and 12% on Zn. Under 40 cm⁻¹ the fit can be off by tens of cm⁻¹, and can hide a weak instability. A mode can be low because its atoms are heavy, so these shares needn't show which atom is held most loosely.", "A separate calculation of its harmonic spectrum, by frozen waves, found no imaginary mode at its own wavevectors."]}, "run_times": {"this_property": ["Drawing of randomly displaced supercells: 2 s on 4 vCPUs (AMD EPYC).", "r²SCAN+rVV10 single point, 162 runs: from 7 s (28 atoms, 2×2×2 k-mesh) to 18 s (35 atoms, 6 k-points) on 16 vCPUs (AMD EPYC), summing to 29 min.", "r²SCAN+rVV10 single point, 48 runs (21 atoms): from 16 s (9 k-points) to 26 s (12 k-points) on 4 vCPUs (AMD EPYC), summing to 16 min.", "r²SCAN DFPT permittivity and Born charges with their ground state (7 atoms, 75 k-points, 7×7×7 k-mesh for the density and further k-points of its own for the field's response): 31 s on 16 vCPUs (AMD EPYC).", "phono3py and FourPhonon, phonon Boltzmann transport with three-phonon scattering and randomly sampled four-phonon processes, after a fit of force constants to given forces (7 atoms, 1,694 three-phonon q-points): 5.1 min on 16 vCPUs (AMD EPYC).", "Together these used 10 vCPU-hours."]}}